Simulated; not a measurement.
{"formula": "RbBF4", "space_group": "Pnma", "property": "pair of antisites", "of": {"defect": "B and Rb on each other's sites", "charge": 0}, "method": {"name": "r²SCAN supercell, relaxed in a fixed cell", "program": "our DFT code", "known_error": "It wasn't checked against measurement; in our tests larger cells changed it by up to 0.52 eV, and may change it by more where the two atoms aren't neighbours or leave their sites."}, "notes": ["Only the neutral defect was calculated, though in a crystal with a gap a charged one may cost less.", "The remaining notes are on the crystal's structure and ground state.", "The gap of a halide in r²SCAN is typically 25 to 35% too narrow, by our tests."], "caution": "The crystal's structure or ground state is in some doubt; see the notes after the results.", "structure": {"cell": {"a": 9.089, "b": 5.514, "c": 7.246}, "sites": [["Rb", "4c", 0.1858, 0.25, 0.1601], ["B", "4c", 0.0617, 0.25, 0.6934], ["F", "4c", 0.173, 0.25, 0.5599], ["F", "4c", 0.4228, 0.25, 0.8882], ["F", "8d", 0.0772, 0.0428, 0.8057]], "relaxed_in": "r²SCAN", "starting_structure": "a calculated one from the Materials Project"}, "values": {"energy_to_exchange_two_nearby_atoms_eV": null}, "ground_state": {"method": "r²SCAN", "program": "our DFT code", "energy_above_hull_meV_per_atom": 0, "magnetic_order": "none"}, "notes_on_the_results": {"notes": ["Its energy isn't settled. Of the 38 atoms over 5.2 Å away, it moves 6 by more than the 0.5 Å that is allowed. The largest such move is F's 0.75 Å, so the supercell may be too small for it, or the crystal unstable. In a supercell of 96 atoms that repeats every 11.6 Å, the calculation gave 5.17 eV for the exchange of B–Rb (4.02 Å). A lone swap's energy in this crystal may be very different, so nothing here counts as a value. A learned potential (PET-OMat) finds the crystal itself ready to distort, which may be its own error, so DFT started from the undistorted crystal. Other minima weren't looked for, and one may be lower. B–Rb (3.57 Å) doesn't count, since on relaxing one of the two atoms goes back to its own site. But the exchange of B–Rb (3.57 Å) then leaves another defect, with an atom of Rb 2.9 Å from the nearest Rb site. That takes only about 4.0 eV, on the relaxation's k-points and with no further check, so the crystal may disorder more easily than its swap suggests.", "The remaining notes are on the crystal's structure and ground state.", "Only estimates put some other structures of this formula higher, so one may still be lower. They rest partly on a stored DFT result in ABINIT's r²SCAN, shifted by a fit to the scale of our DFT code's r²SCAN, and partly on a structure that a learned potential relaxed, and DFT didn't."]}, "run_times": {"this_property": ["The learned potential PET-OMat, relaxations of a supercell with an antisite pair (96 atoms, 4 defect positions): 3.7 min on 16 vCPUs (AMD EPYC).", "Our DFT code, r²SCAN relaxation in a fixed cell, 5 runs (96 atoms, 4 k-points): from 51 s (10 steps) to 3.9 min (27 steps) on 16 vCPUs (Intel Xeon), summing to 12 min.", "Our DFT code, r²SCAN single point, 11 runs (96 atoms): from 32 s (4 k-points, spin-polarised) to 62 s (16 k-points) on 16 vCPUs (Intel Xeon), summing to 8.3 min.", "Our DFT code, r²SCAN single point, 2 runs (24 atoms): 9 s (16 k-points) and 17 s (64 k-points) on 4 vCPUs (Intel Xeon).", "Together these used 6.4 vCPU-hours.", "Its runs, timed or not, include those on the perfect crystal."]}}